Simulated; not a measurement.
{"formula": "ZnBeGe2N4", "space_group": "I-4", "property": "shifts of the vibrations at Γ with pressure", "method": {"name": "harmonic modes at Γ, from force constants by perturbation theory in r²SCAN, in cells with 2% less and more volume, with the shape and atoms relaxed", "program": "The DFT code, with our own scripts for the modes and their slopes", "known_error": "In our tests on 14 insulators without moments, half of 62 measured slopes, all under 10 cm⁻¹ per GPa, were met within 0.4, and nine in ten within 1.1."}, "notes": ["A Grüneisen parameter is −d ln ν/d ln V, and a slope is that times the frequency over the bulk modulus, both at zero pressure and 0 K.", "Polar modes are taken at their transverse frequencies.", "In our tests, two codes' Grüneisen parameters differed by up to 0.15 for lines above 170 cm⁻¹, and mostly by up to 0.4 for those from 90 to 150, and none under 90 was compared.", "The remaining notes are on the crystal's structure and ground state.", "The gap in r²SCAN is typically 20 to 30% too narrow, by our tests."], "values": {"highest_mode_slope_cm-1_per_GPa": 4.4, "highest_mode_gruneisen_parameter": 1.13, "least_gruneisen_parameter_of_modes_from_50_cm-1": 0.45, "modes": [{"frequency_cm-1": 202, "symmetry": "B", "allowed_in": "Raman and infrared", "gruneisen_parameter": 0.99, "slope_cm-1_per_GPa": 1.0, "kinetic_energy_and_motion": "Zn 67%, Ge 29%"}, {"frequency_cm-1": 209, "symmetry": "E", "allowed_in": "Raman and infrared", "gruneisen_parameter": 0.45, "slope_cm-1_per_GPa": 0.5, "kinetic_energy_and_motion": "Zn 57%, Ge 34%"}, {"frequency_cm-1": 281, "symmetry": "E", "allowed_in": "Raman and infrared", "gruneisen_parameter": 0.49, "slope_cm-1_per_GPa": 0.7, "kinetic_energy_and_motion": "Ge 79%"}, {"frequency_cm-1": 320, "symmetry": "B", "allowed_in": "Raman and infrared", "gruneisen_parameter": 0.56, "slope_cm-1_per_GPa": 0.9, "kinetic_energy_and_motion": "Ge 82%"}, {"frequency_cm-1": 490, "symmetry": "B", "allowed_in": "Raman and infrared", "gruneisen_parameter": 1.06, "slope_cm-1_per_GPa": 2.6, "kinetic_energy_and_motion": "N 54%, Ge 24%"}, {"frequency_cm-1": 492, "symmetry": "E", "allowed_in": "Raman and infrared", "gruneisen_parameter": 1.07, "slope_cm-1_per_GPa": 2.7, "kinetic_energy_and_motion": "N 60%, Be 20%, Ge 15%"}, {"frequency_cm-1": 563, "symmetry": "E", "allowed_in": "Raman and infrared", "gruneisen_parameter": 2.17, "slope_cm-1_per_GPa": 6.2, "kinetic_energy_and_motion": "Be 49%, N 45%; stretches Be–N"}, {"frequency_cm-1": 600, "symmetry": "A", "allowed_in": "Raman", "gruneisen_parameter": 1.36, "slope_cm-1_per_GPa": 4.2, "kinetic_energy_and_motion": "N 100%"}, {"frequency_cm-1": 615, "symmetry": "E", "allowed_in": "Raman and infrared", "gruneisen_parameter": 1.57, "slope_cm-1_per_GPa": 4.9, "kinetic_energy_and_motion": "N 68%, Be 23%; stretches Ge–N and Be–N"}, {"frequency_cm-1": 623, "symmetry": "B", "allowed_in": "Raman and infrared", "gruneisen_parameter": 2.0, "slope_cm-1_per_GPa": 6.3, "kinetic_energy_and_motion": "Be 66%, N 31%; stretches Be–N"}, {"frequency_cm-1": 649, "symmetry": "A", "allowed_in": "Raman", "gruneisen_parameter": 1.19, "slope_cm-1_per_GPa": 3.9, "kinetic_energy_and_motion": "N 100%"}, {"frequency_cm-1": 678, "symmetry": "B", "allowed_in": "Raman and infrared", "gruneisen_parameter": 1.07, "slope_cm-1_per_GPa": 3.7, "kinetic_energy_and_motion": "N 93%; stretches Ge–N"}, {"frequency_cm-1": 719, "symmetry": "E", "allowed_in": "Raman and infrared", "gruneisen_parameter": 1.12, "slope_cm-1_per_GPa": 4.1, "kinetic_energy_and_motion": "N 92%; stretches Ge–N"}, {"frequency_cm-1": 761, "symmetry": "A", "allowed_in": "Raman", "gruneisen_parameter": 1.11, "slope_cm-1_per_GPa": 4.3, "kinetic_energy_and_motion": "N 100%; stretches Ge–N"}, {"frequency_cm-1": 765, "symmetry": "B", "allowed_in": "Raman and infrared", "gruneisen_parameter": 1.13, "slope_cm-1_per_GPa": 4.4, "kinetic_energy_and_motion": "N 91%; stretches Ge–N"}], "bulk_modulus_GPa": 197, "percent_change_of_axes_for_1_percent_of_volume": {"a": 0.36, "c": 0.29}}, "structure": {"cell": {"a": 4.352, "c": 8.648}, "sites": [["Zn", "2a", 0, 0, 0], ["Be", "2c", 0, 0.5, 0.25], ["Ge", "2b", 0, 0, 0.5], ["Ge", "2d", 0, 0.5, 0.75], ["N", "8g", 0.2286, 0.2429, 0.3658]], "relaxed_in": "r²SCAN", "starting_structure": "a calculated one from the Open Quantum Materials Database"}, "ground_state": {"method": "r²SCAN", "program": "dft", "energy_above_hull_meV_per_atom": 38, "magnetic_order": "none"}, "notes_on_the_results": {"notes": ["A separate calculation of its harmonic spectrum, by frozen waves, found no imaginary mode at its own wavevectors."]}, "run_times": {"this_property": ["r²SCAN relaxation in a fixed cell, 5 runs (8 atoms, 432 k-points): from 5 s (2 steps) to 9 s (3 steps) on 16 vCPUs (AMD EPYC), summing to 35 s.", "r²SCAN DFPT Γ-point phonons with their ground state, 3 runs (8 atoms, 6×6×6 k-mesh): 9 to 11 s each on 16 vCPUs (AMD EPYC), summing to 30 s.", "Together these used 17 vCPU-minutes."]}}